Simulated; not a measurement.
{"formula": "CaMgSi", "space_group": "Pnma", "property": "sound speeds, the Debye temperature, and rough estimates of the thermal conductivity", "method": {"name": "Christoffel's equation for sound, starting from the crystal as relaxed in PBE", "program": "dft", "run_in": "PBE", "by_quantity": ["Debye temperature, longitudinal speed of sound, transverse speed of sound: PBE, from the elastic constants"], "in_general": "The elastic constants, from strained cells in the ground state's own method, give the speeds and the Debye temperature. Cahill's model gives the conductivity of a glass, and Slack's formula a rough one for the crystal, with no scattering calculated and the anharmonicity guessed from Poisson's ratio. In our test on 51 measured crystals, with r²SCAN's elastic constants, Slack's was typically off by a factor of 2.6, either way. The ground state's own program gives the stresses. Our own scripts fit the elastic constants to them, and apply the published formulas."}, "structure": {"cell": {"a": 7.47, "b": 4.43, "c": 8.316}, "sites": [["Ca", "4c", 0.0196, 0.25, 0.1803], ["Mg", "4c", 0.144, 0.25, 0.5632], ["Si", "4c", 0.2698, 0.25, 0.8844]], "relaxed_in": "PBE", "starting_structure": "a measured one from the Crystallography Open Database"}, "values": {"longitudinal_sound_speed_of_a_polycrystal_in_km/s": 6.83, "shear_sound_speed_of_a_polycrystal_in_km/s": 4.24, "Debye_mean_of_the_sound_speeds_in_km/s": 4.67, "highest_sound_speed_in_any_direction_in_km/s": 7.22, "lowest_sound_speed_in_any_direction_in_km/s": 3.76, "acoustic_impedance_of_a_polycrystal_in_MRayl": 15.2, "Debye_temperature_from_the_elastic_constants_in_K": 489, "least_lattice_thermal_conductivity_at_300_K_by_Cahill's_model_in_W/(m_K)": 0.91, "lattice_thermal_conductivity_at_300_K_by_Slack's_formula_in_W/(m_K)": null}, "notes_on_the_results": {"notes": ["Sound, from the elastic constants by the DFT code's PBE: in a polycrystal 6.83 km/s lengthwise and 4.24 in shear, from a bulk modulus of 50.5 GPa, a shear modulus of 40.2 GPa and a density of 2.23 g/cm³. Its acoustic impedance is 15.2 MRayl.", "The three waves' speeds in km/s are 6.85, 4.32 and 4.16 along a; 7.01, 4.63 and 4.32 along b; 6.28, 4.63 and 4.16 along c. Over all directions they range from 3.76 to 7.22.", "Debye temperature: 489 K, from a mean speed of 4.67 km/s, which is over the single crystal's directions and weights the slowest waves most.", "Cahill's model gives 0.91 W/(m K) at 300 K for the conductivity that its lattice would have as a glass, which is roughly the least that it could have.", "In PBE it is a metal, whose electrons carry and scatter heat, so Slack's estimate is left out."]}, "run_times": {"this_calculation": ["PBE relaxation in a fixed cell for the elastic constants, 6 runs (12 atoms, 1,080 k-points, 4 steps): 33 to 72 s each on 16 vCPUs, summing to 5.0 min."]}}